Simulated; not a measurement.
{"subject": "Diffusion of one Fe adatom on W(110), with half a layer of O in threefold hollows (2×1)", "series": ["Adatoms on W(110), with half a layer of O in threefold hollows (2×1), in which the adatom changes"], "substrate": "The cell has W₆₄O₈ and one adatom, in 10.95 × 10.95 Å at 109°, and is 23.4 Å high. The slab was cut from the bulk crystal, with 4 atomic layers. The lowest 2 are held at the bulk's places. Its lattice constants are r²SCAN+rVV10's. The clean slab was relaxed in each semilocal method, also from one random shake, which found nothing lower by over 0.02 eV.", "method": {"r²SCAN+rVV10": "Plane-wave PAW in the DFT code, with a cutoff of 570 eV (the middle of a smooth one), 3 × 3 k-points centred on Γ, Gaussian smearing of 0.15 eV extrapolated to zero, and a dipole correction. Spin is collinear, with a free moment. Each site and saddle is converged to 0.03 eV/Å on DFT's own forces, and each saddle's DFT curvature along its path is negative or nearly zero, unless a doubt says otherwise. Forces had an SCF tolerance of 1e-6 eV an atom, which is looser than the default. Each energy had the default, and the program's search for lower electronic states.", "rev-vdW-DF2": "Converged in the same way in the same cell, with a cutoff of 510 eV. Its points began at r²SCAN+rVV10's, and it had no search of its own for other sites or paths.", "RPBE": "Converged in the same way in the same cell, with a cutoff of 510 eV. r²SCAN+rVV10's points didn't give its barriers, so it had a search of its own, from those paths.", "search": "The learned potential PET-MAD-S v1.6.0, corrected to this case's 45 r²SCAN+rVV10 points, proposed the structures. From 17 unlike places it found 1 site and traced 3 paths between sites. Exchange with the surface's atoms isn't covered. Every energy here is DFT's, but which sites a saddle joins, and the stability of each point in other directions, rest on that corrected potential.", "left_out": "The energies have no zero-point or thermal part, and no spin–orbit coupling. The cell is neutral, and the surface has no defects but those named."}, "known_errors": ["Against 87 measured barriers on flat faces, mostly of metals, r²SCAN+rVV10's median error is 26% (0.08 eV), more often too high than too low, which misses our mark of 20%. Between cases that share an adatom or a substrate and differ by over 0.1 eV, it has the right order in 169 of 186 pairs, with a mean error of 47% of the mean difference. The measurements have errors too, and those of different laboratories sometimes differ severalfold. Only 9 of them aren't on metals (Ge(001), Si(001), TiO2(110), graphene), and there the median error is 31% (0.09 eV), or 26% in PBEsol.", "Against 26 measured adsorption energies of metal atoms, nearly all on metals, r²SCAN+rVV10's median error is 26% (0.53 eV; always guessing the measured median gives 15%), and it binds too strongly in 21. That misses our mark of 10%.", "A harder search from other starts, begun on another potential, was made for 19 random cases of this sort (4 slower ones, on the less symmetric faces above all, had not ended, and may do worse). It changed 1 of 18 barriers by over 0.03 eV (+0.12 eV), and 3 more had a value in only one of the searches. Rearranged structures are only met by chance, and it met one over 0.1 eV below the usual search's lowest in 4 of those cases. In one its lowest site was 0.1 eV (3%) lower.", "Thicker or wider slabs of this sort weren't tried with an adatom."], "meanings": "An adsorption energy is from the clean slab and the free atom, and is negative where the atom binds. A barrier for hopping is the highest saddle on the lowest route that was found from the adatom's lowest site to a copy of it, less that site's energy. A structure counts as rearranged, and not as a site, if an atom of the slab has left its place, or if the adatom lies over 2 Å below where it would touch the slab from above (by covalent radii).", "doubts": ["Some of these results are doubtful; see the notes after them."], "energies_eV": {"barrier for hopping, in the easiest direction": {"r²SCAN+rVV10": 0.614, "rev-vdW-DF2": 0.679, "RPBE": 0.583}, "barrier for hopping, in any other direction": {"r²SCAN+rVV10": 1.406, "rev-vdW-DF2": 1.576, "RPBE": 0.81}, "adsorption energy": {"r²SCAN+rVV10": -3.522, "rev-vdW-DF2": -3.643, "RPBE": -2.958}}, "agreement_between_methods": ["The barrier for hopping spans 0.096 eV among these 3 methods, or 15% of their mean size.", "The adsorption energy spans 0.685 eV among these 3 methods, or 20% of their mean size.", "They agree on the sign of each energy that more than one of them gives."], "rates_per_second": {"about": "At 25, 100, 250 and 400 °C, for crossing one copy of that saddle from the site that its barrier counts from, by transition-state theory with no tunnelling or recrossing. Every method takes r²SCAN+rVV10's prefactors, which treat the adatom alone, on a held slab, as a quantum harmonic oscillator. The prefactors haven't been checked against measurements, and an error of 0.1 eV in a barrier changes a rate 49-fold at 25 °C and 5.6-fold at 400 °C.", "hopping, in the easiest direction": {"prefactor": "3.6e12, 3.5e12, 3.5e12, 3.5e12 (from vibrations of 2.4, 5.2 and 6.2 THz at the site, and 3.6 and 6.1 THz across the saddle)", "r²SCAN+rVV10": "1.5e2, 1.8e4, 4.3e6, 8.9e7", "rev-vdW-DF2": "1.2e1, 2.4e3, 1.0e6, 2.9e7", "RPBE": "5.0e2, 4.7e4, 8.5e6, 1.5e8", "fastest_over_slowest": "42, 20, 8.4, 5.2"}, "hopping, in any other direction": {"prefactor": "1.6e12, 1.7e12, 1.7e12, 1.7e12 (from vibrations of 2.4, 5.2 and 6.2 THz at the site, and 6.7 and 6.8 THz across the saddle)", "r²SCAN+rVV10": "2.8e-12, 1.7e-7, 4.8e-2, 5.0e1", "rev-vdW-DF2": "3.8e-15, 8.6e-10, 1.1e-3, 2.7e0", "RPBE": "3.3e-2, 1.9e1, 2.6e4, 1.4e6", "fastest_over_slowest": "8.9e12, 2.2e10, 2.4e7, 5.4e5"}}, "routes_in_r²SCAN+rVV10": {"barrier for hopping, in the easiest direction": "On the corrected potential the route has 1 move, of 2.7 Å, and advances by (0.9, -2.6) Å.", "barrier for hopping, in any other direction": "On the corrected potential the route has 1 move, of 5.2 Å, and advances by (-4.6, -2.6) Å."}, "sites_and_saddles_in_r²SCAN+rVV10": {"lowest site": {"nearest_neighbours_A": "1 O at 2.23, 1 W at 2.47, 1 W at 2.48, 1 W at 2.67, 1 W at 2.92", "height_over_the_clean_slab's_outermost_atom_A": 0.68, "most_displaced_atom_of_the_slab": "O, by 0.11 Å", "adatom's_Bader_charge_e": 0.29, "adatom's_Hirshfeld_moment_muB": 3.0, "cell's_moment_muB": 2.79, "change_in_the_work_function_eV": -0.46, "atoms_around_the_adatom_A": "Fe 0.00 0.00 0.00; O -2.08 -0.54 -0.58; W -0.73 -1.48 -1.85; W 1.05 1.29 -1.84; W -1.60 1.16 -1.80; W 1.91 -1.30 -1.78; O 2.52 2.12 -0.65; O -1.21 -3.14 -0.68; O 3.42 -0.48 -0.65; O -3.02 2.09 -0.66; W 0.20 -0.10 -4.06"}, "saddle of the hop in the easiest direction": {"energy_over_the_lowest_site_eV": 0.614, "nearest_neighbours_A": "1 W at 2.46, 1 W at 2.54", "height_over_the_clean_slab's_outermost_atom_A": 0.93, "most_displaced_atom_of_the_slab": "O, by 0.09 Å", "adatom's_Bader_charge_e": 0.31, "adatom's_Hirshfeld_moment_muB": 3.25, "cell's_moment_muB": 3.1, "change_in_the_work_function_eV": -0.62, "adatom's_rough_share_of_the_motion_along_the_path": 0.96, "atoms_around_the_adatom_A": "Fe 0.00 0.00 0.00; W 1.22 0.05 -2.13; W -1.46 -0.05 -2.08; O -1.96 -1.74 -0.89; O 2.71 0.88 -0.90; O -2.89 0.89 -0.92; W 0.28 2.61 -2.09; W -0.53 -2.63 -2.05; W 2.11 -2.52 -2.09; O 1.73 3.46 -0.92; W -2.35 2.53 -2.06; O 3.57 -1.71 -0.92"}, "saddle of the hop in another direction": {"energy_over_the_lowest_site_eV": 1.406, "nearest_neighbours_A": "1 O at 1.89, 1 O at 1.91, 1 W at 2.57", "height_over_the_clean_slab's_outermost_atom_A": 1.3, "most_displaced_atom_of_the_slab": "O, by 0.22 Å", "adatom's_Bader_charge_e": 0.91, "adatom's_Hirshfeld_moment_muB": 3.16, "cell's_moment_muB": 3.4, "change_in_the_work_function_eV": -0.99, "adatom's_rough_share_of_the_motion_along_the_path": 0.91, "atoms_around_the_adatom_A": "Fe 0.00 0.00 0.00; O 0.10 -1.50 -1.15; O -0.80 1.28 -1.17; W 0.61 0.34 -2.47; W -2.26 0.42 -2.50; W -1.35 -2.16 -2.50; W 1.51 -2.28 -2.43; W -0.32 2.91 -2.46; W 3.22 0.41 -2.47"}}, "in_the_other_searches": {"RPBE": {"lowest site": {"nearest_neighbours_A": "1 O at 2.37, 1 W at 2.47, 1 W at 2.48, 1 W at 2.79, 1 W at 2.81", "size_of_the_adatom's_moment_muB": 2.7}, "saddle of the easiest hop": {"nearest_neighbours_A": "1 W at 2.45, 1 W at 2.57", "size_of_the_adatom's_moment_muB": 3.1}}}, "clean_surface": {"work_function_eV": {"r²SCAN+rVV10": 5.13, "rev-vdW-DF2": 5.33, "RPBE": 5.0}, "top_layer's_d_band_centre_from_the_Fermi_level_eV": {"r²SCAN+rVV10": {"W": -0.15}}}, "free_atom": {"moment_muB": {"r²SCAN+rVV10": 4.0, "rev-vdW-DF2": 4.0, "RPBE": 4.0}}, "notes_on_the_results": {"doubts": ["The separate search in RPBE gave a lower barrier for hopping in any other direction. Its saddle isn't quite r²SCAN+rVV10's, so the difference may be a missed path's, and not the functional's."]}, "run_times": ["r²SCAN+rVV10 relaxation of a clean slab (72 atoms): 1,171 s on 16 vCPUs (AMD EPYC).", "search for sites and paths on the learned potential PET-MAD-S v1.6.0 (73 atoms): 359 s on 8 vCPUs (Intel Xeon).", "r²SCAN+rVV10 single points that steer the search in the DFT code, 11 runs (73 atoms): 14 to 38 s each on one H100.", "search for sites and paths on the learned potential PET-MAD-S v1.6.0, corrected to the DFT points so far, 10 runs (73 atoms): 163 to 1,425 s each on 8 vCPUs (AMD EPYC, Intel Xeon).", "r²SCAN+rVV10 points that settle a minimum, and its search for lower states, in the DFT code, 2 runs (73 atoms): 56 to 83 s each on one H100.", "r²SCAN+rVV10 points that settle a saddle, and its search for lower states, in the DFT code, 3 runs (73 atoms): 47 to 87 s each on one H100.", "r²SCAN+rVV10 single point of a clean slab, with the search for lower states, in the DFT code (72 atoms): 992 s on 16 vCPUs (AMD EPYC).", "r²SCAN+rVV10 states of a free atom in the DFT code (1 atoms): 213 s on 8 vCPUs (AMD EPYC).", "r²SCAN+rVV10 single points for the adatom's vibrations in the DFT code, 3 runs (73 atoms): 48 to 62 s each on one H100.", "rev-vdW-DF2 relaxation of a clean slab, 2 runs (72 atoms): 103 to 569 s each on 16 vCPUs (AMD EPYC, Intel Xeon).", "rev-vdW-DF2 single point of a clean slab, with the search for lower states, in the DFT code (72 atoms): 304 s on 16 vCPUs (AMD EPYC).", "rev-vdW-DF2 states of a free atom in the DFT code (1 atoms): 270 s on 8 vCPUs (AMD EPYC).", "rev-vdW-DF2 points that settle a minimum, and its search for lower states, in the DFT code (73 atoms): 55 s on one H100.", "rev-vdW-DF2 points that settle a saddle, and its search for lower states, in the DFT code, 2 runs (73 atoms): 52 to 75 s each on one H100.", "RPBE relaxation of a clean slab, 2 runs (72 atoms): 90 to 520 s each on 16 vCPUs (AMD EPYC, Intel Xeon).", "RPBE single point of a clean slab, with the search for lower states, in the DFT code (72 atoms): 565 s on 16 vCPUs (AMD EPYC).", "RPBE states of a free atom in the DFT code (1 atoms): 70 s on 8 vCPUs (AMD EPYC).", "RPBE points that settle a minimum, and its search for lower states, in the DFT code, 3 runs (73 atoms): 50 to 81 s each on one H100.", "RPBE points that settle a saddle, and its search for lower states, in the DFT code, 7 runs (73 atoms): 43 to 71 s each on one H100.", "RPBE single points that steer the search in the DFT code, 12 runs (73 atoms): 13 to 22 s each on one H100.", "search for sites and paths on the learned potential PET-MAD-S v1.6.0, corrected to the DFT points so far (73 atoms): 619 s on 16 vCPUs (AMD EPYC)."]}